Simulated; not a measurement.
{"title": "On bare bixbyite Y₂O₃(111), MoF₆ converts the oxide: one Y atom leaves with F ligands, and the rest of the reagent stays", "sort": "conversion", "process": "A model of a step in thermal atomic layer etching. Materials and reagents are varied systematically, so this pair needn't be a known or workable etch.", "surface": "bare bixbyite Y₂O₃(111). The reacting atom is one of the top Y atoms, chosen for its low coordination. It starts with 5 O as neighbours.", "notation": "Each energy is that of its equation's right side less the left, so it's negative where energy is released. What isn't in square brackets is a gas.", "series": [{"series": "On oxides, MoF₆ converts the oxide: a metal atom leaves with F ligands, and the rest of the reagent stays", "what_changes": "the surface", "here": "bare bixbyite Y₂O₃(111)"}, {"series": "On the (111) face of a bixbyite oxide, MoF₆ converts the oxide: a metal atom leaves with F ligands, and the rest of the reagent stays", "what_changes": "the compound", "here": "Y₂O₃"}, {"series": "On bare bixbyite Y₂O₃(111), a reagent converts the oxide: one Y atom leaves with F ligands, and the rest of the reagent stays", "what_changes": "the reagent", "here": "MoF₆"}], "method": {"slab": "The slab was cut from the bulk crystal, with 3 trilayers, of which the lowest is held. Its back is bare and relaxed. For this record DFT relaxed all but the 40 held atoms of the slab's 120 (Y₄₈O₇₂), in a periodic cell of 14.97 by 14.97 Å at 120° (1.94 nm²) that is 27.5 Å high.", "dft": "Plane-wave PAW DFT in our DFT code, with a cutoff of 570 eV (around which the plane waves fade out), the Γ point alone, Gaussian smearing of 0.02 eV and a dipole correction. Each gas is one molecule in a box, at the same cutoff. Structures were converged on r²SCAN+rVV10's own forces, to 0.03 eV/Å unless a doubt says otherwise, by our optimiser, in which a learned potential only chooses the next point. Each energy is then a single point with a search for lower electronic states, magnetic ones included. The values in HSE06-D3(BJ), rev-vdW-DF2, RPBE and ωB97M-V are such single points on r²SCAN+rVV10's structures, and not those methods' own minima or saddles. RPBE has no dispersion term, so can put a state that dispersion binds, as it does a large adsorbed molecule, far too high.", "search": "Each changed surface was searched with the potential PET-MAD-S 1.6, learned from r²SCAN without spin, with D3(BJ) added, in 432 relaxations from random starts, short hot dynamics, ligands placed anew and hops of anions. Only forms in which every ligand is whole and bonded to some metal atom or the new centre, and no other metal atom has moved by over 1.6 Å, were counted. Those counts include a deeper search, from new starts and with more moves of anions, for the surface with 1 Mo in place of its Y atom, and 3 F adsorbed. Molecules' shapes and spins were searched with the learned potential OrbMol-v2. DFT relaxed the lowest one or few of each, and its own lowest is given. A lower form may exist."}, "known_errors": ["This sort of step hasn't been checked against measurements on surfaces.", "A search with twice the effort and another seed led DFT to a form of one of the changed surfaces over 0.1 eV lower in 11 of 46 repeated cases (by up to 1.33 eV). Those repeats were made without any deeper search. On halides, slabs with 1.5 to 2.1 times the atoms changed 12 cases' energies by 0.076 eV on average (2.1% of their mean size), and by at most 0.22. VASP, on the same structures and where it found the same total moments, changed 26 cases' energies by 0.035 eV on average (1.3% of their mean size), and by at most 0.18. A finer k-mesh changed 24 cases' energies by 0.007 eV on average (0.2% of their mean size), and by at most 0.08.", "With two or more ligands on the atom, one search alone can miss a far lower form. ", "Molecules and crystals passed our check of the changes between like cases, against measured or tabulated enthalpies, which include the vibrations that these energies lack. r²SCAN+rVV10's mean errors, with their shares of the enthalpies' mean size, were 0.17 eV (5%) for 19 sublimations of halides, 0.10 eV (9%) for 13 gaseous dimers and adducts, 0.31 eV (33%) for 9 gas reactions that each exchange two to four F for Cl (half of it from InF₃ alone) and 0.33 eV (35%) for 4 reactions that form gaseous acetylacetonates. In the first two groups its values mostly lie above the enthalpies. On r²SCAN+rVV10's structures the four shares were 4, 8, 50 and 52% in HSE06-D3(BJ); 11, 10, 39 and 46% in rev-vdW-DF2; 43, 42, 41 and 53% in RPBE; 4, 5, 35 and 24% in ωB97M-V.", "Energies are electronic ones, extrapolated to no smearing, with no zero-point, thermal or entropy terms and no spin–orbit coupling. They hold for this slab and coverage, and the slab's size wasn't varied for this case.", "These are differences between minima. No barrier was calculated, nor any decomposition of the ligands, and each gas is the one written molecule, though some would condense or form larger ones.", "A conversion counts from the free reagent and the bare surface, so it includes the binding of all that stays. The merely adsorbed reagent may lie far lower, so a negative value doesn't show that the oxide is etched."], "values": [{"quantity": "energy of the conversion", "definition": "[the starting surface] + MoF₆ → [the surface with 1 Mo in place of its Y atom, and 3 F adsorbed] + YF₃", "eV": {"r²SCAN+rVV10": -5.35, "HSE06-D3(BJ)": -5.47, "rev-vdW-DF2": -5.17, "RPBE": -5.28, "ωB97M-V": -5.75}, "agreement": "The 4 methods with dispersion agree on the sign, and span 0.58 eV, or 11% of r²SCAN+rVV10's value. RPBE, without dispersion, has the same sign as r²SCAN+rVV10."}], "states": {"about": "All of these are r²SCAN+rVV10's, unless a key names another method. An atom's number is its place in the cell, and a bonded neighbour is any atom within about 1.3 times the sum of the covalent radii. A slab's gap and edges are those of the whole thin slab at its k-points, surface states and underside included, so they aren't the material's own. Where a molecule has no bound empty level, its LUMO is a state of its box. The dipole is the whole cell's, and is positive where its positive end is on top. Numbers differ from state to state. Positions are those of the reacting atom, its ligands and their bonded neighbours, or of the atoms around a vacancy, with the vacuum along +z.", "each": [{"state": "the starting surface", "formula": "Y₄₈O₇₂", "bonded_neighbours_Å": {"Y106": "O115 2.18, O80 2.20, O111 2.24, O109 2.24, O88 2.40"}, "bonds_that_tie_it_to_the_surface_Å": {"Y106": [2.18, 2.2, 2.24, 2.24, 2.4]}, "bader_charges_e": {"Y106": 2.19}, "gap_eV": {"r²SCAN+rVV10": 3.51, "HSE06-D3(BJ)": 4.38}, "band_edges_from_the_vacuum_eV": {"r²SCAN+rVV10": {"highest_filled": -5.7, "lowest_empty": -2.19}, "HSE06-D3(BJ)": {"highest_filled": -6.37, "lowest_empty": -1.99}}, "dipole_e_Å": 0.0}, {"state": "MoF₆", "formula": "MoF₆", "bonded_neighbours_Å": {"Mo1": "F5 1.83, F4 1.83, F7 1.83, F3 1.83, F6 1.83, F2 1.83"}, "bader_charges_e": {"Mo1": 3.25, "F7": -0.54}}, {"state": "the surface with 1 Mo in place of its Y atom, and 3 F adsorbed", "formula": "MoY₄₇O₇₂F₃", "other_starts_relaxed_by_dft_lie_higher_by_eV": [0.29], "bonds_that_tie_it_to_the_surface_Å": {"Mo120": [1.79, 1.82, 1.82, 1.88, 2.1]}, "ligands'_bonds_to_metal_atoms_Å": ["F: F121–Y99 2.30, F121–Y103 2.36", "F: F122–Y96 2.52, F122–Y101 2.36, F122–Y107 2.56", "F: F123–Y94 2.52, F123–Y102 2.42, F123–Y105 2.48"], "bader_charges_e": {"Mo120": 2.76, "F121": -0.85, "F122": -0.86, "F123": -0.86, "sum over the ligands": -2.57}, "gap_eV": {"r²SCAN+rVV10": 2.27, "HSE06-D3(BJ)": 3.26}, "band_edges_from_the_vacuum_eV": {"r²SCAN+rVV10": {"highest_filled": -6.04, "lowest_empty": -3.77}, "HSE06-D3(BJ)": {"highest_filled": -6.7, "lowest_empty": -3.44}}, "dipole_e_Å": -0.42}, {"state": "YF₃", "formula": "YF₃", "bonded_neighbours_Å": {"Y1": "F2 1.99, F4 1.99, F3 1.99"}, "bader_charges_e": {"Y1": 2.32, "F2": -0.77, "F3": -0.77, "F4": -0.77}, "homo_lumo_gap_eV": {"r²SCAN+rVV10": 6.48, "HSE06-D3(BJ)": 7.48}}]}, "run_times": ["r²SCAN+rVV10 relaxation in our DFT code, with the learned potential PET-MAD choosing the steps, 3 runs (120 to 123 atoms): 60 to 81 s each on 16 vCPUs (AMD EPYC).", "r²SCAN+rVV10 single point in our DFT code, with a search for lower electronic states, 3 runs (120 to 123 atoms): 145 to 198 s each on 16 vCPUs (AMD EPYC).", "search for low forms with the learned potential PET-MAD and D3(BJ), 4 runs (122 to 123 atoms): 1,506 to 3,117 s each on 16 vCPUs (AMD EPYC, Intel Xeon).", "search for low forms with the learned potential PET-MAD and D3(BJ) (120 atoms): 2,345 s on 32 vCPUs (AMD EPYC).", "rev-vdW-DF2 single point in our DFT code, with a search for lower electronic states, 2 runs (120 to 123 atoms): 75 to 76 s each on 16 vCPUs (AMD EPYC).", "RPBE single point in our DFT code, with a search for lower electronic states, 2 runs (120 to 123 atoms): 60 to 178 s each on 16 vCPUs (AMD EPYC, Intel Xeon).", "HSE06-D3(BJ) single point in our DFT code, with a search for lower electronic states (120 atoms): 18 s on one H200.", "ωB97M-V single point in our DFT code, with a search for lower electronic states (120 atoms): 44 s on one H200.", "search for a molecule's low forms with the learned potential OrbMol-v2, 2 runs (4 to 7 atoms): 13 to 17 s each on 8 vCPUs (Intel Xeon).", "r²SCAN+rVV10 relaxation of a molecule in our DFT code, with the learned potential OrbMol-v2 choosing the steps, 2 runs (4 to 7 atoms): 16 to 21 s each on 16 vCPUs (AMD EPYC).", "r²SCAN+rVV10 single point of a molecule in our DFT code, with a search for lower electronic states, 2 runs (4 to 7 atoms): 41 to 43 s each on 8 vCPUs (AMD EPYC).", "rev-vdW-DF2 single point of a molecule in our DFT code, with a search for lower electronic states, 2 runs (4 to 7 atoms): 20 s each on 8 vCPUs (AMD EPYC).", "RPBE single point of a molecule in our DFT code, with a search for lower electronic states, 2 runs (4 to 7 atoms): 12 s each on 8 vCPUs (AMD EPYC).", "HSE06-D3(BJ) single point of a molecule in our DFT code, with a search for lower electronic states (7 atoms): 9 s on one H200.", "ωB97M-V single point of a molecule in our DFT code, with a search for lower electronic states (7 atoms): 19 s on one H200.", "HSE06-D3(BJ) single point in our DFT code, with a search for lower electronic states (123 atoms): 1,615 s on 16 vCPUs (Intel Xeon).", "ωB97M-V single point in our DFT code, with a search for lower electronic states (123 atoms): 2,346 s on 16 vCPUs (AMD EPYC).", "HSE06-D3(BJ) single point of a molecule in our DFT code, with a search for lower electronic states (4 atoms): 25 s on 8 vCPUs (AMD EPYC).", "ωB97M-V single point of a molecule in our DFT code, with a search for lower electronic states (4 atoms): 103 s on 8 vCPUs (AMD EPYC)."]}